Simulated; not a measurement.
{"material": "amorphous Ta₇₁Ti₁₅Sc₁₄ oxide", "family": "amorphous high-κ oxides", "design": {"base": "Ta", "second": "Sc", "second_percent": 14, "third": "Ti", "third_percent": 15, "fourth": null, "fourth_percent": 0, "nitrogen": 0}, "nominal_atomic_percent": {"O": 69.56, "Sc": 4.26, "Ta": 21.61, "Ti": 4.57}, "method": "One cell of this glass, which learned potentials quenched from the melt and DFT then relaxed. One cell's values scatter about the glass's. Springs kept the hot anions from pairing. So fast a quench leaves more disorder than a real glass has, and the composition may really crystallise or unmix. VASP then calculated the cells in r²SCAN+rVV10 at one k-point, without spin. A cell counts as relaxed if no force is over 0.15 eV/Å. A learned potential proposes how the ions follow a strain or a field, and directions in which it slides are pinned. That can leave one cell's modulus a fifth too high. The moduli are Voigt's averages, an upper bound. Neighbours are counted within 1.32 times the cation's usual distance to its three nearest anions, and their means are over the cations. The mean bond length averages each kind of bond's median. The formation energy is from the elements' crystals and molecules, whose runs had their own cutoff and k-meshes, with no correction. The electrons' responses are plain r²SCAN's. The spectrum is of independent electrons on a finer mesh, with the empty bands raised by HSE06's shift. Tauc's line is fitted where α is 30,000 to 200,000 per cm, and no gap is given where it ends well below the cells' lowest transitions. The index is at 633 nm, from ε∞ in a finite field, with that spectrum's dispersion.", "check_against_measurements": {"summary": "Against measurements on dense films and bulk glasses of oxides and oxynitrides, this method's mean error, and its root-mean-square error in a change, were: density 1% low and 5% (45 cases); Young's modulus 18% low and 21% (29 cases); index 1% high and 3% (34 cases); dielectric constant κ 3% low and 37% (76 cases); Tauc gap 13% low and 23% (31 cases, and 1 with no value). Over amorphous materials of all sorts, they were 1% high and 2% for 50 bond lengths, and 1% high and 13% for 53 coordination numbers. No formation energy or thermal conductivity was compared.", "properties": {"density": {"bar": "met", "least_change_taken_as_resolved": "12%"}, "Young's modulus": {"bar": "missed, with an error in a change of 21% (23% among films), against a bar of 11% and 64% for predicting no change", "least_change_taken_as_resolved": "26%"}, "refractive index": {"bar": "missed, with an error in a change of 4.1% among films, against a bar of 3.5% and 19% for predicting no change", "least_change_taken_as_resolved": "7%"}, "dielectric constant κ": {"bar": "missed, with an error in a change of 37% (45% among films), against a bar of 15% and 90% for predicting no change", "least_change_taken_as_resolved": "57%"}, "Tauc gap": {"bar": "missed, with an error in a change of 23%, against a bar of 9% and 39% for predicting no change", "least_change_taken_as_resolved": "26%"}, "mean bond length": {"bar": "missed, with an error in a change of 2.7% among films, against a bar of 2% and 22% for predicting no change", "least_change_taken_as_resolved": "4%"}, "mean coordination number": {"bar": "missed, with an error in a change of 13% (15% among films), against a bar of 10% and 69% for predicting no change", "least_change_taken_as_resolved": "17%"}}}, "atoms_in_the_cell": {"O": 71, "Sc": 4, "Ta": 22, "Ti": 5}, "density_g_per_cm3": 7.338, "youngs_modulus_gpa": 112.769, "mean_coordination": 5.903, "mean_bond_length_angstrom": 1.998, "formation_energy_ev_per_atom": -3.159, "static_dielectric_constant": 24.234, "refractive_index": 2.232, "tauc_gap_ev": 4.389, "bulk_modulus_gpa": 85.097, "shear_modulus_gpa": 44.08, "electronic_dielectric_constant": 4.761, "hse06_gap_between_levels_at_gamma_ev": 4.399, "failures": [], "structure_from_the_learned_potential": {"cubic_cell_side_angstrom": 10.963, "positions_angstrom": {"O": [[3.399, 10.927, 4.768], [2.928, 5.462, 0.721], [7.722, 8.338, 6.378], [10.625, 6.579, 3.444], [8.169, 5.115, 2.244], [2.629, 2.766, 7.863], [8.769, 3.135, 8.525], [5.027, 2.075, 3.568], [2.991, 2.803, 4.719], [10.597, 7.148, 6.348], [5.057, 10.938, 2.396], [5.935, 6.508, 2.247], [4.429, 10.644, 10.441], [4.199, 8.427, 2.537], [2.972, 2.482, 1.864], [5.439, 7.199, 4.969], [9.55, 9.914, 5.17], [5.396, 6.633, 10.256], [8.492, 6.26, 8.117], [4.425, 4.888, 3.661], [3.377, 10.918, 7.736], [0.927, 3.997, 2.833], [10.92, 0.828, 1.157], [10.035, 3.073, 1.439], [5.721, 1.607, 8.325], [9.816, 1.186, 3.678], [6.975, 10.568, 9.638], [8.208, 10.793, 1.503], [1.384, 0.06, 9.921], [8.207, 6.526, 4.468], [0.974, 0.245, 5.961], [9.282, 0.953, 10.227], [1.428, 1.169, 3.332], [4.45, 3.806, 6.551], [5.961, 6.621, 7.56], [2.803, 6.776, 8.598], [9.443, 3.755, 4.016], [9.928, 9.445, 10.573], [0.463, 3.028, 6.049], [8.681, 7.837, 1.408], [6.184, 4.269, 8.709], [6.27, 9.245, 0.973], [1.443, 8.722, 7.365], [10.469, 5.577, 0.874], [2.018, 5.493, 6.313], [7.296, 0.386, 4.263], [7.638, 5.078, 10.699], [0.184, 7.246, 9.246], [6.765, 3.482, 4.85], [7.724, 7.806, 9.93], [7.116, 8.822, 3.482], [1.375, 9.056, 4.673], [0.311, 4.901, 8.186], [7.528, 2.417, 10.936], [0.103, 9.702, 2.738], [7.692, 2.402, 2.376], [3.781, 2.224, 9.982], [5.258, 3.839, 1.001], [8.466, 1.574, 6.076], [2.48, 6.82, 3.532], [8.85, 10.807, 7.814], [5.114, 8.813, 8.464], [0.231, 1.887, 8.494], [3.777, 4.589, 9.562], [1.505, 2.894, 10.923], [0.916, 7.967, 1.252], [3.909, 8.721, 6.126], [9.21, 4.731, 6.293], [6.216, 10.272, 6.72], [3.276, 8.351, 0.036], [2.737, 10.617, 1.72]], "Sc": [[0.952, 10.022, 0.823], [10.274, 7.336, 0.046], [7.746, 1.587, 9.035], [10.458, 10.852, 9.045]], "Ta": [[7.616, 7.121, 2.778], [2.209, 3.645, 6.192], [3.455, 3.638, 0.341], [7.126, 3.877, 1.092], [0.044, 10.849, 4.317], [6.952, 6.059, 9.18], [7.837, 9.401, 10.86], [2.453, 9.924, 6.296], [3.575, 6.655, 10.287], [3.51, 0.972, 3.26], [0.929, 2.357, 1.857], [8.226, 2.405, 4.314], [5.705, 8.251, 6.67], [5.025, 10.655, 8.737], [8.861, 6.631, 6.27], [0.983, 7.875, 3.185], [1.099, 6.815, 7.717], [4.661, 3.267, 8.375], [8.055, 10.603, 6.118], [10.194, 3.619, 7.465], [4.435, 6.806, 3.487], [10.204, 4.87, 2.557]], "Ti": [[9.065, 1.46, 1.012], [6.811, 10.439, 2.74], [1.791, 1.76, 9.376], [4.252, 9.6, 1.118], [4.918, 3.501, 4.66]]}}, "structure_relaxed_by_dft": {"cubic_cell_side_angstrom": 10.78, "positions_angstrom": {"O": [[3.241, 0.053, 5.027], [2.745, 5.217, 0.714], [7.53, 8.256, 6.469], [10.259, 6.557, 3.282], [8.173, 5.084, 2.223], [2.651, 2.747, 7.509], [8.889, 3.033, 8.658], [5.124, 1.776, 3.384], [3.104, 2.684, 4.488], [10.409, 7.004, 6.415], [4.795, 10.102, 2.963], [6.123, 6.581, 2.331], [4.359, 10.708, 10.72], [3.903, 7.569, 1.64], [3.061, 2.231, 1.718], [5.095, 7.399, 4.735], [9.402, 9.64, 4.996], [4.761, 6.578, 10.125], [8.422, 6.401, 8.398], [4.508, 4.741, 3.401], [3.029, 0.117, 7.866], [1.139, 3.941, 2.646], [0.045, 0.733, 1.086], [10.007, 3.026, 1.312], [5.761, 1.584, 7.964], [9.656, 1.161, 3.415], [6.671, 10.6, 9.639], [8.108, 10.644, 1.632], [1.211, 10.752, 9.735], [7.997, 6.474, 4.654], [0.715, 0.282, 5.919], [9.009, 0.44, 10.128], [1.42, 1.133, 3.328], [4.531, 3.833, 6.236], [5.849, 6.625, 7.417], [2.893, 6.816, 8.473], [9.506, 3.833, 3.933], [9.694, 8.885, 9.979], [0.583, 3.148, 5.753], [8.556, 7.856, 1.248], [6.095, 4.323, 8.641], [6.185, 9.312, 1.158], [0.954, 8.846, 7.592], [10.274, 5.531, 0.685], [2.151, 5.55, 6.262], [7.353, 0.543, 4.385], [7.501, 5.334, 10.592], [0.789, 6.819, 9.6], [6.764, 3.406, 4.76], [7.155, 7.962, 9.824], [7.301, 8.789, 3.597], [1.315, 8.98, 4.663], [0.319, 4.826, 7.951], [7.601, 2.426, 10.707], [0.102, 9.434, 2.593], [7.692, 2.481, 2.326], [3.906, 1.998, 9.542], [5.259, 3.756, 0.858], [8.946, 2.034, 6.073], [2.47, 6.713, 3.674], [8.52, 10.683, 7.542], [4.986, 9.096, 8.293], [0.282, 1.688, 8.13], [3.601, 4.363, 9.251], [1.607, 2.678, 10.576], [1.308, 7.62, 1.313], [3.388, 8.384, 6.354], [8.83, 4.645, 6.421], [5.854, 9.984, 5.981], [2.864, 8.778, 10.527], [2.678, 10.27, 1.935]], "Sc": [[1.122, 9.656, 0.71], [9.409, 6.796, 10.247], [7.737, 1.478, 8.827], [10.371, 10.286, 8.601]], "Ta": [[7.825, 6.996, 2.844], [2.307, 3.678, 5.918], [3.435, 3.561, 0.192], [7.114, 3.869, 1.008], [0.033, 10.635, 4.179], [6.361, 6.268, 9.246], [7.869, 9.473, 10.741], [2.166, 9.829, 6.414], [2.733, 6.918, 10.398], [3.442, 0.813, 3.36], [1.068, 2.232, 1.716], [8.35, 2.447, 4.325], [5.281, 8.24, 6.539], [4.814, 0.063, 8.951], [8.642, 6.514, 6.49], [0.962, 7.728, 3.164], [1.169, 6.56, 7.677], [4.682, 3.274, 8.068], [7.805, 10.086, 5.903], [9.989, 3.364, 7.24], [4.358, 6.595, 3.245], [10.228, 4.774, 2.361]], "Ti": [[8.99, 1.413, 1.065], [6.666, 10.264, 2.885], [1.842, 1.513, 8.982], [4.253, 9.367, 1.2], [5.001, 3.305, 4.4]]}}, "run_times": ["melt and quench on the learned potential PET-MAD-S 1.6 (with VASP's single points, to correct its pressure), 6 runs (98 to 102 atoms): 6,770 to 7,524 s each on 4 vCPUs (AMD EPYC).", "r²SCAN+rVV10 relaxation in VASP, 6 runs (98 to 102 atoms): 574 to 3,068 s each on 16 vCPUs (AMD EPYC, Intel Xeon).", "r²SCAN response to a field in VASP, 4 runs (98 to 102 atoms): 1,944 to 3,205 s each on 16 vCPUs (AMD EPYC).", "r²SCAN+rVV10 force constants in VASP, 4 runs (98 to 102 atoms): 347 to 996 s each on 16 vCPUs (AMD EPYC, Intel Xeon).", "r²SCAN+rVV10 elastic constants in VASP, 5 runs (98 to 102 atoms): 1,116 to 1,763 s each on 16 vCPUs (AMD EPYC, Intel Xeon).", "HSE06 levels in VASP, 4 runs (98 to 102 atoms): 210 to 487 s each on 16 vCPUs (AMD EPYC, Intel Xeon).", "r²SCAN optical spectrum in VASP, 4 runs (98 to 102 atoms): 606 to 1,355 s each on 16 vCPUs (AMD EPYC, Intel Xeon).", "r²SCAN+rVV10 elastic constants in VASP, with no result: 2,416 s on 16 vCPUs (AMD EPYC)."]}